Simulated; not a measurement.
{"formula": "Rh3Ge2", "space_group": "P-3m1", "property": "relaxed structure and formation energy", "method": {"name": "r²SCAN", "program": "dft", "known_error": "On alloys and other crystals with few anions or none in our tests, it missed measured formation enthalpies by 0.05 eV per atom and volumes by 1.5% on average. Its competing phases and elements may have used any of our builds. Put on one zero, their energies agreed within 0.13 meV per atom in nine of ten, but about one magnetic run in fifty ended in another state."}, "notes": ["A learned potential took the relaxation's first steps, and DFT finished it. No distortion of lower symmetry was looked for, except any that an order of spins or orbitals brings, so the crystal may be unstable against one.", "The hull is built from a list of measured and predicted phases of these elements, in the same method. Most of those were relaxed by a learned potential and then loosely by DFT, which in a few left the potential's cell as it was.", "In our tests the cohesive energies of 22 transition metals missed by 0.4 eV per atom on average, and a compound carries its elements' errors in proportion.", "The states at the Fermi level are averaged over about 0.1 eV.", "A label such as Rh1 counts that element's sites, in the structure's order.", "The formation energy is relative to fcc Rh and diamond Ge.", "Our list of phases has no other structure of this formula, so none was compared."], "values": {"formation_energy_eV_per_atom": -0.516, "energy_above_hull_meV_per_atom": 0, "cohesive_energy_eV_per_atom": 5.33, "band_gap_eV": 0.0, "states_at_fermi_level_per_eV_per_atom": 0.27, "unenhanced_sommerfeld_coefficient_mJ_per_K2_per_mol_of_atoms": 0.64, "density_g_per_cm3": 10.06, "volume_Å3_per_atom": 14.99, "magnetic_order": "none", "dimensions_of_bonding": 3, "is_polar": false, "nearest_neighbours_Å": {"Rh–Ge": 2.43}, "neighbours": {"Rh1": "6 Ge at 2.59 Å and 6 Rh at 2.89 Å", "Rh2": "5 Ge (3 at 2.43, 1 at 2.45 and 1 at 2.77 Å) and 6 Rh (3 at 2.89 and 3 at 2.99 Å)", "Ge": "8 Rh at 2.43 to 2.77 Å [cube]"}, "shortest_distances_of_other_pairs_Å": {"Ge–Ge": 3.19}, "lowest_mixture_of_other_formulas": [{"formula": "Rh2Ge", "space_group": "Pnma", "share_of_atoms": 0.6, "formation_energy_eV_per_atom": -0.468, "structure_is_from": "the Materials Project"}, {"formula": "RhGe", "space_group": "Pnma", "share_of_atoms": 0.4, "formation_energy_eV_per_atom": -0.558, "structure_is_from": "the Materials Project"}], "energy_above_that_mixture_meV_per_atom": -12}, "structure": {"cell": {"a": 4.07, "c": 5.222}, "sites": [["Rh", "1a", 0, 0, 0], ["Rh", "2d", "1/3", "2/3", 0.3236], ["Ge", "2d", "1/3", "2/3", 0.7937]], "relaxed_in": "r²SCAN", "before_relaxation": {"source": "a calculated one from the Open Quantum Materials Database", "space_group": "P-3m1", "cell": {"a": 4.116, "c": 5.249}, "sites": [["Rh", "1a", 0, 0, 0], ["Rh", "2d", "1/3", "2/3", 0.3225], ["Ge", "2d", "1/3", "2/3", 0.7949]]}}, "notes_on_the_results": {"notes": ["The relaxed crystal is itself among the listed phases, one built by analogy with a form of Rh₃Si₂.", "No lower state came from starting with parallel spins."]}, "run_times": {"relaxation_and_ground_state": ["The learned potential PET-MAD, first guess at the structure, which DFT may not use (5 atoms): 18 s on 4 vCPUs (AMD EPYC).", "r²SCAN single point, 5 runs (5 atoms): from 6 s (525 k-points, light settings) to 11 s (1,152 k-points) on 4 vCPUs (AMD EPYC), summing to 41 s.", "r²SCAN relaxation (5 atoms, 486 k-points, 5 steps): 13 s on 4 vCPUs (AMD EPYC).", "r²SCAN single point with band energies (5 atoms, 800 k-points, bands at 359 k-points): 15 s on 4 vCPUs (AMD EPYC).", "Together these used 5.8 vCPU-minutes."]}}